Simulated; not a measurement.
{"formula": "Ti3Au4Al2", "space_group": "P-3m1", "property": "plasma frequency and Fermi velocity", "method": {"name": "r²SCAN", "program": "The DFT code and BoltzTraP2 26.3.1", "known_error": "In our tests on 28 metals, its plasma frequencies missed the measured ones by 13% in the median and were mostly too high, most of all in the magnets Fe and FeSn, at 1.7 and 2.6 times the measured."}, "notes": ["BoltzTraP2 interpolated the bands from 429 irreducible k-points. The sums over the Fermi surface are at 300 K, without spin–orbit coupling. The plasma frequency is Drude's, unscreened. All electrons are taken to have one mean free path λ, which isn't calculated. Correlations that make electrons heavier are left out.", "These are the figures of the magnetic order that is given, and can change much with that order.", "The remaining notes are on the crystal's structure and ground state.", "r²SCAN can give a metal moments that are too large, or that the real one lacks, and can choose the wrong order."], "structure": {"cell": {"a": 4.523, "c": 8.435}, "sites": [["Ti", "1a", 0, 0, 0], ["Ti", "2d", "1/3", "2/3", 0.4309], ["Au", "2c", 0, 0, 0.3325], ["Au", "2d", "1/3", "2/3", 0.0963], ["Al", "2d", "1/3", "2/3", 0.7697]], "relaxed_in": "r²SCAN", "starting_structure": "a calculated one from the Alexandria database"}, "values": {"plasma_frequency_eV": 3.14, "rms_fermi_velocity_1e5_m_per_s": 3.91, "resistivity_times_mean_free_path_1e-16_ohm_m2": 20.8, "lowest_plasma_frequency_eV": 3.02, "highest_plasma_frequency_eV": 3.2, "resistivity_times_mean_free_path_along_best_axis_1e-16_ohm_m2": 20.3, "resistivity_times_mean_free_path_along_worst_axis_1e-16_ohm_m2": 21.7, "spin_polarisation_of_current_percent": 8}, "ground_state": {"method": "r²SCAN", "program": "dft", "energy_above_hull_meV_per_atom": 85, "magnetic_order": "ferromagnetic"}, "notes_on_the_results": {"notes": ["The plasma frequency is 3.20 eV in the ab plane and 3.02 along c, with a root mean square of 3.14.", "The resistivity times λ is 20.3 × 10⁻¹⁶ Ω m² in the ab plane and 21.7 along c, with a harmonic mean of 20.8.", "The mean plasma frequency is 2.31 eV for the majority spin and 2.13 eV for the minority spin, which add in squares. In these sums the two spins have 0.17 and 0.24 states per eV and atom, with root-mean-square velocities of 4.41 and 3.50 × 10⁵ m/s. With one relaxation time, the current's spin polarisation is 8%, in favour of the majority spin."]}, "run_times": {"this_property": ["r²SCAN single point with band energies, 5 runs (9 atoms, 726 k-points, spin-polarised): from 9 s (bands at 69 k-points) to 22 s (bands at 429 k-points) on 16 vCPUs (AMD EPYC), summing to 79 s.", "BoltzTraP2, band interpolation and Boltzmann transport, 3 runs (9 atoms): from 4 s (9 bands, 69 irreducible k-points) to 5 s (9 bands, 429 irreducible k-points) on 4 vCPUs (Intel Xeon), summing to 13 s.", "Together these used 22 vCPU-minutes."]}}